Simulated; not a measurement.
{"material": "amorphous SiO₂/largely crystalline HfO₂ with an oxide layer of 75% Ba and 25% Ga", "family": "dipole layers between amorphous silica and largely crystalline hafnia", "design": {"dopant": "Ba", "codopant": "Ga", "share": 25}, "added_cations_1e14_per_cm2": {"Ba": 5.44, "Ga": 1.81}, "method": "Learned potentials made this structure. NEP89 quenched the two films, and PET-MAD relaxed them, and then, with every mass set to 25 u, melted the middle of the stack at 5000 K, held it at 3200 K for 4.5 ps, cooled it to 1400 K in 9 ps and then to 100 K, and relaxed it. r²SCAN at 500 eV (PAW, Γ point, dipole correction) then relaxed it for up to 12 steps, towards 0.12 eV/Å. Atoms tagged 0 stayed where the potentials put them, and those tagged 2 moved as one body. The undoped stacks' and crystalline oxides' values were calculated beforehand in the DFT code, with the same PAW files. A threshold shift is the vacuum step of a blank, which is the same stack with a layer of HfO₂, less this stack's.", "check_against_measurements": "This method missed its check: for six elements, differences between mean shifts were 0.32 V off, where 0.25 was allowed and predicting no change gives 0.44. That supports a large change's direction, and not its size. The other quantities are unchecked. No measured shift was compared for Ba. No measured shift was compared for Ga.", "limits": "There is no silicon channel, gate metal or fixed charge, and the layer was put at the interface by hand. The potentials have no explicit long-range electrostatics. PET-MAD's energies favour large dipoles more than r²SCAN's do, so it probably exaggerates differences between layers. The slab's free faces can set its gap. The melt's height is fixed by an assumed volume for each oxide, which the added thickness mostly repeats.", "note": "This is one small glass. Its step scatters from glass to glass by 0.6 to 1.2 V, depending on the layer, so only the mean of many is a prediction. A state's shares are as the DFT code divides it among the atoms, and another division would give other shares.", "zero_of_the_shifts": "The blank only adds HfO₂ to HfO₂, which should shift nothing, yet its vacuum step lies 0.26 ± 0.05 V from that of the stack with no layer, for an unknown cause. So the zero of these shifts is unsure by about that much, and those from the blank were mostly more negative than the measured ones.", "threshold_shift_of_all_cells_V": {"mean": -0.986, "standard_error": 0.088, "cells": 128, "mean_from_the_stack_with_no_layer": -0.721}, "r2SCAN": {"vacuum_step_hafnia_less_silica_eV": -0.294, "slab_gap_eV": 4.264, "highest_filled_state_shares": {"Si": 0.04, "O": 0.93, "Hf": 0.03, "Ba": 0.01, "Ga": 0.0}, "lowest_empty_state_shares": {"Si": 0.02, "O": 0.56, "Hf": 0.33, "Ba": 0.06, "Ga": 0.03}, "threshold_shift_V": -1.25, "largest_force_left_eV_per_angstrom": 0.074, "dopants": {"Ba": {"effective_coordination_number": 5.55, "oxygen_bond_angstrom": 2.697, "share_of_its_oxygens_on_Si": 0.37, "share_of_its_oxygens_on_Hf": 0.67}, "Ga": {"effective_coordination_number": 3.93, "oxygen_bond_angstrom": 1.86, "share_of_its_oxygens_on_Si": 0.25, "share_of_its_oxygens_on_Hf": 0.75}}, "Si_O_Si_bridges": 43, "oxygens_on_one_Si": 10, "O_O_bonds": 0}, "structure_from_the_learned_potentials": {"cell_angstrom": [10.5, 10.5, 29.0], "elements": "Si O Si Si Si O O O O Si O O Si O O O O O Si O O Si O O Si Si O Si O Si O O O O Si O O Si O Si O O O Si Si O Si Si Si O Si O O O Si O O O O O O O O Si O O O O O Si O O Hf O Hf O O O O O O Hf O O O Hf Hf O Hf O O Hf Hf Hf O O Hf O Hf O O Hf Hf Hf O Hf O O O Hf O O Hf Hf Hf O O O O O O Hf O O Hf O O O O O O O O O O Hf O O Hf Hf O O O O Ba O O Ba O Ga Ba O Ba O O Ga Ba O O O Ba", "tags": "00001001110001000001110011011001110110111000011011000011100110111100100022121212221221212222211121112112212222112212212112211122222111111211111111111111111111111", "positions_angstrom": [[8.664, 9.329, 6.105], [10.185, 8.838, 6.044], [7.684, 6.596, 5.958], [7.259, 2.282, 8.384], [9.09, 8.558, 11.059], [2.057, 10.131, 6.026], [5.978, 1.662, 7.59], [2.527, 5.464, 10.889], [1.978, 7.505, 13.833], [2.733, 2.352, 8.98], [9.453, 3.037, 5.111], [3.985, 9.291, 7.501], [4.941, 5.082, 6.131], [10.417, 0.199, 9.265], [10.035, 4.465, 7.36], [1.264, 8.725, 8.089], [8.048, 9.364, 7.625], [1.68, 3.224, 8.157], [7.469, 8.053, 8.424], [3.563, 9.27, 12.591], [3.658, 7.326, 9.493], [3.434, 7.799, 13.334], [6.226, 5.941, 5.615], [8.746, 0.332, 5.494], [5.193, 4.33, 9.043], [3.875, 6.289, 10.737], [8.416, 2.32, 7.268], [9.29, 0.863, 10.256], [4.118, 3.164, 9.201], [5.539, 1.998, 6.044], [4.389, 0.881, 5.774], [10.484, 5.822, 12.082], [0.082, 8.393, 10.438], [7.928, 1.467, 9.595], [3.386, 0.126, 6.815], [2.094, 1.968, 10.375], [0.349, 4.794, 9.79], [2.026, 5.938, 5.978], [8.735, 10.152, 11.197], [3.663, 10.159, 11.228], [6.721, 3.702, 9.019], [6.88, 1.986, 5.121], [7.811, 8.13, 5.356], [4.512, 8.522, 8.802], [0.859, 4.606, 8.274], [10.008, 2.052, 11.069], [1.08, 2.054, 11.666], [1.22, 8.806, 6.468], [1.042, 4.972, 11.308], [5.153, 5.329, 10.323], [9.922, 4.499, 5.731], [8.8, 5.603, 5.336], [1.813, 5.718, 7.579], [5.887, 7.891, 8.283], [6.453, 4.402, 14.295], [1.341, 0.904, 12.686], [4.34, 1.018, 11.86], [4.932, 5.23, 7.734], [3.539, 5.602, 5.512], [2.282, 9.862, 10.347], [5.327, 3.581, 13.462], [0.9, 5.006, 5.215], [4.759, 9.555, 10.101], [0.95, 9.437, 9.528], [8.01, 7.94, 9.931], [9.717, 9.012, 15.677], [4.967, 3.49, 5.82], [1.839, 7.519, 5.725], [8.673, 7.837, 12.393], [8.409, 1.913, 5.697], [7.998, 6.759, 7.572], [3.024, 1.074, 8.059], [6.2, 5.171, 22.363], [7.311, 3.421, 22.073], [5.188, 10.251, 19.305], [10.032, 10.418, 21.875], [4.274, 1.79, 15.34], [7.642, 1.672, 23.887], [0.738, 4.936, 20.164], [4.833, 1.668, 23.839], [10.032, 3.414, 21.871], [3.535, 10.418, 23.462], [8.634, 6.061, 19.493], [2.063, 10.417, 22.07], [7.313, 10.423, 22.073], [5.181, 7.304, 16.355], [0.948, 1.668, 22.352], [3.299, 3.497, 19.051], [0.95, 8.668, 22.355], [2.391, 8.669, 23.885], [2.39, 1.671, 23.878], [8.787, 3.418, 23.46], [0.949, 5.167, 22.353], [2.384, 7.466, 18.069], [10.486, 0.715, 18.018], [0.768, 3.542, 17.871], [6.2, 8.672, 22.361], [0.374, 6.915, 18.265], [5.168, 6.907, 19.661], [5.899, 5.054, 20.228], [4.784, 10.421, 21.879], [7.166, 4.684, 17.116], [6.19, 1.593, 16.136], [8.787, 10.42, 23.462], [7.644, 5.169, 23.889], [9.679, 7.684, 19.751], [10.085, 1.669, 23.831], [4.834, 5.17, 23.838], [2.062, 6.918, 22.071], [6.197, 1.671, 22.362], [6.849, 8.441, 16.02], [3.408, 0.473, 19.271], [3.536, 6.917, 23.463], [3.533, 3.418, 23.462], [9.947, 5.041, 18.422], [10.03, 6.917, 21.871], [4.833, 8.668, 23.835], [6.12, 0.232, 17.643], [2.39, 5.168, 23.884], [8.593, 3.421, 18.143], [6.014, 1.558, 20.173], [8.789, 6.918, 23.463], [7.643, 8.674, 23.888], [3.235, 6.485, 16.624], [5.104, 3.315, 19.646], [6.063, 6.197, 17.91], [4.782, 6.919, 21.878], [10.085, 5.166, 23.828], [4.782, 3.418, 21.88], [2.062, 3.42, 22.066], [10.085, 8.664, 23.831], [3.268, 6.615, 19.597], [0.924, 8.79, 20.176], [0.712, 2.224, 15.467], [1.006, 1.745, 20.221], [1.507, 10.463, 19.168], [4.556, 8.361, 18.114], [7.312, 6.922, 22.078], [8.322, 9.518, 16.841], [9.951, 2.19, 16.86], [8.69, 9.078, 18.805], [5.811, 3.166, 17.734], [6.365, 0.854, 14.241], [4.535, 7.937, 14.535], [8.199, 5.229, 11.095], [8.95, 5.48, 16.668], [1.972, 9.339, 17.592], [9.982, 6.677, 14.421], [8.266, 1.018, 16.406], [1.607, 3.408, 19.66], [6.584, 9.058, 13.278], [1.266, 3.595, 12.153], [2.829, 3.766, 16.074], [7.56, 5.145, 13.446], [4.24, 6.893, 12.184], [4.9, 1.761, 13.497], [8.724, 1.396, 19.969], [5.861, 5.445, 15.484], [7.145, 3.374, 15.456], [6.038, 8.654, 20.254], [1.49, 10.242, 14.876]]}, "structure_after_r2SCAN": {"cell_angstrom": [10.5, 10.5, 29.0], "elements": "Si O Si Si Si O O O O Si O O Si O O O O O Si O O Si O O Si Si O Si O Si O O O O Si O O Si O Si O O O Si Si O Si Si Si O Si O O O Si O O O O O O O O Si O O O O O Si O O Hf O Hf O O O O O O Hf O O O Hf Hf O Hf O O Hf Hf Hf O O Hf O Hf O O Hf Hf Hf O Hf O O O Hf O O Hf Hf Hf O O O O O O Hf O O Hf O O O O O O O O O O Hf O O Hf Hf O O O O Ba O O Ba O Ga Ba O Ba O O Ga Ba O O O Ba", "tags": "00001001110001000001110011011001110110111000011011000011100110111100100022121212221221212222211121112112212222112212212112211122222111111211111111111111111111111", "positions_angstrom": [[8.664, 9.329, 6.105], [10.185, 8.838, 6.044], [7.684, 6.596, 5.958], [7.259, 2.282, 8.384], [9.079, 8.543, 11.062], [2.057, 10.131, 6.026], [5.978, 1.662, 7.59], [2.51, 5.4, 10.795], [1.813, 7.56, 13.617], [2.734, 2.354, 8.974], [9.453, 3.037, 5.111], [3.985, 9.291, 7.501], [4.941, 5.082, 6.131], [10.379, 0.187, 9.254], [10.035, 4.465, 7.36], [1.264, 8.725, 8.089], [8.048, 9.364, 7.625], [1.68, 3.224, 8.157], [7.469, 8.053, 8.424], [3.543, 9.299, 12.523], [3.634, 7.31, 9.435], [3.301, 7.821, 13.212], [6.226, 5.941, 5.615], [8.746, 0.332, 5.494], [5.194, 4.325, 9.038], [3.835, 6.268, 10.671], [8.416, 2.32, 7.268], [9.269, 0.852, 10.264], [4.127, 3.154, 9.191], [5.539, 1.998, 6.044], [4.389, 0.881, 5.774], [10.477, 5.782, 12.048], [0.065, 8.381, 10.429], [7.908, 1.454, 9.596], [3.386, 0.126, 6.815], [2.045, 1.976, 10.335], [0.317, 4.757, 9.779], [2.026, 5.938, 5.978], [8.735, 10.138, 11.21], [3.623, 10.161, 11.152], [6.728, 3.714, 8.987], [6.88, 1.986, 5.121], [7.811, 8.13, 5.356], [4.512, 8.522, 8.802], [0.859, 4.606, 8.274], [9.983, 2.049, 11.066], [1.064, 2.034, 11.642], [1.22, 8.806, 6.468], [1.036, 4.931, 11.285], [5.145, 5.336, 10.303], [9.922, 4.499, 5.731], [8.8, 5.603, 5.336], [1.813, 5.718, 7.579], [5.887, 7.891, 8.283], [6.344, 4.272, 14.094], [1.351, 0.838, 12.59], [4.248, 1.055, 11.673], [4.932, 5.23, 7.734], [3.539, 5.602, 5.512], [2.265, 9.85, 10.274], [5.254, 3.485, 13.196], [0.9, 5.006, 5.215], [4.756, 9.532, 10.083], [0.914, 9.429, 9.513], [8.003, 7.942, 9.924], [9.477, 8.855, 15.458], [4.967, 3.49, 5.82], [1.839, 7.519, 5.725], [8.649, 7.78, 12.362], [8.409, 1.913, 5.697], [7.998, 6.759, 7.572], [3.024, 1.074, 8.059], [5.956, 4.865, 22.095], [7.067, 3.115, 21.804], [4.934, 9.959, 19.053], [9.789, 10.112, 21.607], [4.112, 1.684, 15.111], [7.398, 1.366, 23.618], [0.522, 4.642, 19.916], [4.589, 1.362, 23.57], [9.788, 3.108, 21.602], [3.291, 10.112, 23.193], [8.407, 5.796, 19.208], [1.819, 10.111, 21.801], [7.069, 10.117, 21.805], [4.986, 7.09, 16.167], [0.704, 1.362, 22.084], [3.065, 3.172, 18.787], [0.706, 8.362, 22.086], [2.147, 8.363, 23.616], [2.146, 1.365, 23.61], [8.544, 3.112, 23.191], [0.706, 4.861, 22.085], [2.172, 7.201, 17.812], [10.265, 0.473, 17.696], [0.559, 3.27, 17.62], [5.956, 8.366, 22.093], [0.167, 6.633, 18.002], [4.925, 6.612, 19.434], [5.663, 4.753, 19.968], [4.54, 10.115, 21.61], [6.976, 4.471, 16.925], [5.99, 1.417, 15.953], [8.543, 10.114, 23.193], [7.4, 4.863, 23.62], [9.464, 7.402, 19.498], [9.841, 1.363, 23.563], [4.59, 4.864, 23.569], [1.818, 6.612, 21.802], [5.953, 1.365, 22.094], [6.67, 8.202, 15.857], [3.149, 0.167, 19.002], [3.292, 6.611, 23.194], [3.289, 3.112, 23.193], [9.753, 4.763, 18.191], [9.786, 6.611, 21.603], [4.59, 8.362, 23.566], [5.888, -0.016, 17.405], [2.147, 4.862, 23.615], [8.383, 3.173, 17.926], [5.772, 1.263, 19.91], [8.546, 6.613, 23.194], [7.4, 8.369, 23.62], [3.012, 6.239, 16.352], [4.863, 3.02, 19.406], [5.851, 5.971, 17.7], [4.538, 6.613, 21.61], [9.842, 4.86, 23.56], [4.538, 3.112, 21.611], [1.819, 3.114, 21.798], [9.842, 8.358, 23.562], [3.039, 6.272, 19.302], [0.72, 8.493, 19.897], [0.454, 2.062, 15.194], [0.759, 1.448, 19.947], [1.249, 10.177, 18.881], [4.286, 8.112, 17.899], [7.068, 6.616, 21.81], [8.105, 9.33, 16.654], [9.706, 1.984, 16.588], [8.509, 8.847, 18.595], [5.626, 2.94, 17.511], [6.199, 0.701, 14.048], [4.346, 7.899, 14.449], [8.214, 5.208, 11.007], [8.775, 5.196, 16.426], [1.719, 9.069, 17.307], [9.854, 6.539, 14.372], [8.021, 0.814, 16.184], [1.377, 3.106, 19.403], [6.475, 8.898, 13.207], [1.277, 3.568, 12.15], [2.59, 3.555, 15.857], [7.484, 5.042, 13.307], [4.148, 6.901, 12.11], [4.795, 1.69, 13.314], [8.481, 1.132, 19.71], [5.704, 5.292, 15.262], [6.972, 3.202, 15.245], [5.803, 8.369, 19.993], [1.275, 10.073, 14.741]]}, "run_times": ["melt and quench of 2 cells with the learned potential PET-MAD, 64 runs (161 atoms): 2,061 to 5,702 s each on 4 vCPUs (AMD EPYC, Intel Xeon).", "r²SCAN relaxation, 128 runs (161 atoms): 118 to 1,322 s each on 16 vCPUs (AMD EPYC, Intel Xeon).", "HSE06 single point, 4 runs (161 atoms): 533 to 965 s each on 16 vCPUs (AMD EPYC, Intel Xeon)."]}